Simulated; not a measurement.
{"material": "amorphous SiO₂/largely crystalline HfO₂ with an oxide layer of 75% Po and 25% Ra", "family": "dipole layers between amorphous silica and largely crystalline hafnia", "design": {"dopant": "Ra", "codopant": "Po", "share": 75}, "added_cations_1e14_per_cm2": {"Po": 5.44, "Ra": 1.81}, "method": "Learned potentials made this structure. NEP89 quenched the two films, and PET-MAD relaxed them, and then, with every mass set to 25 u, melted the middle of the stack at 5000 K, held it at 3200 K for 4.5 ps, cooled it to 1400 K in 9 ps and then to 100 K, and relaxed it. r²SCAN at 500 eV (PAW, Γ point, dipole correction) then relaxed it for up to 12 steps, towards 0.12 eV/Å. Atoms tagged 0 stayed where the potentials put them, and those tagged 2 moved as one body. The undoped stacks' and crystalline oxides' values were calculated beforehand in the DFT code, with the same PAW files. A threshold shift is the vacuum step of a blank, which is the same stack with a layer of HfO₂, less this stack's.", "check_against_measurements": "This method missed its check: for six elements, differences between mean shifts were 0.32 V off, where 0.25 was allowed and predicting no change gives 0.44. That supports a large change's direction, and not its size. The other quantities are unchecked. No measured shift was compared for Po. No measured shift was compared for Ra.", "limits": "There is no silicon channel, gate metal or fixed charge, and the layer was put at the interface by hand. The potentials have no explicit long-range electrostatics. PET-MAD's energies favour large dipoles more than r²SCAN's do, so it probably exaggerates differences between layers. The slab's free faces can set its gap. The melt's height is fixed by an assumed volume for each oxide, which the added thickness mostly repeats.", "note": "This is one small glass. Its step scatters from glass to glass by 0.6 to 1.2 V, depending on the layer, so only the mean of many is a prediction. A state's shares are as the DFT code divides it among the atoms, and another division would give other shares.", "zero_of_the_shifts": "The blank only adds HfO₂ to HfO₂, which should shift nothing, yet its vacuum step lies 0.26 ± 0.05 V from that of the stack with no layer, for an unknown cause. So the zero of these shifts is unsure by about that much, and those from the blank were mostly more negative than the measured ones.", "threshold_shift_of_all_cells_V": {"mean": -1.266, "standard_error": 0.074, "cells": 126, "mean_from_the_stack_with_no_layer": -0.997}, "r2SCAN": {"vacuum_step_hafnia_less_silica_eV": -0.092, "slab_gap_eV": 2.755, "highest_filled_state_shares": {"O": 0.95, "Si": 0.0, "Hf": 0.05, "Ra": 0.0, "Po": 0.0}, "lowest_empty_state_shares": {"O": 0.47, "Si": 0.01, "Hf": 0.02, "Ra": 0.02, "Po": 0.48}, "threshold_shift_V": -0.682, "largest_force_left_eV_per_angstrom": 0.318, "dopants": {"Po": {"effective_coordination_number": 3.91, "oxygen_bond_angstrom": 2.095, "share_of_its_oxygens_on_Si": 0.48, "share_of_its_oxygens_on_Hf": 0.48}, "Ra": {"effective_coordination_number": 6.43, "oxygen_bond_angstrom": 2.787, "share_of_its_oxygens_on_Si": 0.07, "share_of_its_oxygens_on_Hf": 0.86}}, "Si_O_Si_bridges": 40, "oxygens_on_one_Si": 16, "O_O_bonds": 0}, "structure_from_the_learned_potentials": {"cell_angstrom": [10.5, 10.5, 30.0], "elements": "O O O O O O Si O O O O Si O Si O O O O O O Si Si O O O Si O O Si Si O O Si O O O Si Si O O O Si O Si O Si O O O O O Si Si Si O O Si Si O Si O Si O Si O O O Si O O O Si O O O Hf O O O Hf Hf Hf O O O Hf Hf O O O O O O O O O O O Hf O O Hf O Hf O Hf O O Hf Hf O O Hf O O Hf Hf Hf O O O O O Hf Hf Hf O O O O O O Hf O O O Hf Hf O O Hf Hf O O O O O O O O O Ra Ra O Po Po O O Po O O O Po Po O Po", "tags": "1000110101101101010001000110101111010011010010111001100011011011001000101211222212112122121222211111122121122121211221122221211112122112111222121111111111111111111111", "positions_angstrom": [[10.161, 10.307, 14.347], [0.661, 9.747, 8.358], [6.392, 0.08, 6.093], [7.056, 6.276, 7.983], [1.985, 3.84, 11.688], [6.632, 4.699, 10.088], [3.548, 4.322, 8.605], [10.386, 2.362, 11.72], [1.014, 5.761, 5.735], [1.914, 8.826, 10.436], [6.122, 8.99, 13.202], [2.032, 4.522, 6.034], [6.927, 6.268, 16.674], [6.076, 9.451, 9.992], [0.21, 8.219, 6.24], [8.735, 2.026, 9.65], [8.786, 9.761, 7.083], [3.372, 5.311, 9.873], [6.623, 9.384, 8.507], [3.448, 2.837, 9.252], [7.683, 5.137, 8.914], [7.156, 4.932, 17.612], [4.848, 4.446, 7.636], [6.923, 8.059, 6.158], [3.56, 4.6, 5.382], [10.221, 6.515, 9.709], [7.698, 3.971, 12.439], [0.083, 6.417, 8.146], [0.46, 9.308, 9.895], [8.781, 2.547, 8.107], [7.22, 8.748, 10.873], [3.013, 6.077, 12.394], [3.318, 9.642, 10.395], [4.25, 9.304, 20.719], [0.452, 0.403, 5.98], [0.159, 4.054, 13.666], [10.4, 6.648, 6.536], [6.131, 1.59, 6.66], [0.916, 5.974, 10.651], [0.183, 7.789, 14.696], [1.228, 3.154, 5.585], [2.308, 5.31, 11.109], [7.602, 1.926, 7.22], [0.953, 1.858, 6.546], [9.968, 8.061, 10.071], [5.069, 4.354, 6.029], [8.839, 5.735, 9.931], [4.613, 8.699, 10.058], [7.013, 6.573, 12.192], [2.431, 1.623, 7.156], [10.278, 2.245, 7.6], [0.992, 3.012, 12.687], [9.424, 1.33, 10.988], [3.51, 1.493, 8.348], [5.62, 2.829, 5.708], [5.017, 1.381, 7.814], [7.267, 8.162, 12.368], [6.745, 5.065, 11.725], [8.871, 6.285, 6.05], [4.189, 5.289, 13.298], [1.886, 2.008, 13.561], [7.275, 6.494, 6.391], [5.214, 4.697, 12.189], [9.462, 8.851, 14.444], [2.263, 4.556, 7.646], [8.531, 4.134, 7.975], [5.756, 0.47, 10.426], [10.399, 9.663, 6.912], [6.222, 5.468, 5.636], [3.064, 0.186, 9.157], [10.31, 0.039, 10.676], [7.186, 9.444, 6.972], [3.301, 3.934, 20.224], [3.92, 10.29, 24.606], [6.794, 9.272, 19.683], [0.1, 0.573, 19.12], [9.157, 2.643, 22.604], [7.417, 7.85, 24.56], [7.423, 10.293, 24.608], [5.668, 3.891, 24.188], [5.48, 4.205, 20.474], [7.419, 1.232, 23.083], [2.454, 7.632, 19.276], [8.33, 1.947, 14.375], [3.918, 2.597, 24.555], [0.059, 3.859, 17.985], [3.923, 6.477, 23.082], [9.17, 0.113, 22.794], [3.69, 10.467, 14.64], [3.917, 5.04, 24.614], [4.198, 2.091, 16.206], [2.163, 2.637, 22.603], [0.423, 5.037, 24.618], [9.165, 7.891, 22.602], [5.672, 0.114, 22.791], [7.39, 1.234, 20.998], [5.075, 8.453, 15.874], [5.912, 5.008, 18.698], [2.172, 5.708, 19.964], [0.159, 9.327, 20.122], [7.378, 4.053, 20.813], [5.672, 9.142, 24.18], [5.666, 2.64, 22.6], [5.798, 2.035, 17.318], [7.418, 5.042, 24.618], [8.947, 2.934, 20.583], [6.861, 3.627, 16.662], [0.413, 2.595, 24.558], [9.167, 3.892, 24.192], [5.504, 7.728, 20.379], [5.671, 5.361, 22.798], [3.957, 1.382, 21.034], [7.42, 6.48, 23.088], [4.161, 6.206, 20.876], [5.397, 1.744, 13.233], [2.174, 9.139, 24.181], [0.424, 6.474, 23.086], [9.146, 0.71, 15.841], [3.546, 10.152, 11.928], [2.179, 7.886, 22.596], [7.412, 2.599, 24.561], [3.927, 7.848, 24.554], [9.171, 5.365, 22.806], [2.116, 8.95, 20.634], [3.92, 1.228, 23.08], [2.244, 2.234, 20.378], [0.721, 6.579, 21.009], [1.324, 2.287, 18.512], [7.234, 0.731, 16.73], [0.428, 7.845, 24.552], [9.866, 2.721, 16.264], [2.171, 5.359, 22.796], [9.171, 9.144, 24.186], [0.349, 1.565, 21.003], [9.158, 1.987, 18.854], [0.421, 10.286, 24.611], [3.748, 2.045, 14.274], [5.655, 0.483, 20.276], [7.106, 6.705, 20.958], [2.168, 0.111, 22.792], [0.419, 1.227, 23.085], [2.169, 3.891, 24.188], [8.64, 4.818, 18.214], [5.672, 7.89, 22.596], [10.442, 10.48, 17.245], [5.592, 2.408, 19.289], [2.589, 7.218, 16.073], [8.673, 8.362, 13.108], [5.172, 7.684, 18.3], [3.599, 4.114, 14.211], [5.186, 0.114, 18.145], [2.533, 9.834, 16.959], [9.212, 7.199, 19.61], [1.59, 5.134, 18.201], [1.236, 6.093, 15.001], [6.454, 2.064, 11.57], [0.028, 4.097, 20.064], [8.464, 9.125, 15.699], [8.833, 3.808, 14.758], [4.846, 6.422, 14.246], [10.379, 5.328, 16.241], [8.121, 0.924, 11.876], [6.549, 9.189, 17.414], [4.753, 6.495, 16.473], [2.179, 0.219, 19.562], [4.121, 8.864, 13.525]]}, "structure_after_r2SCAN": {"cell_angstrom": [10.5, 10.5, 30.0], "elements": "O O O O O O Si O O O O Si O Si O O O O O O Si Si O O O Si O O Si Si O O Si O O O Si Si O O O Si O Si O Si O O O O O Si Si Si O O Si Si O Si O Si O Si O O O Si O O O Si O O O Hf O O O Hf Hf Hf O O O Hf Hf O O O O O O O O O O O Hf O O Hf O Hf O Hf O O Hf Hf O O Hf O O Hf Hf Hf O O O O O Hf Hf Hf O O O O O O Hf O O O Hf Hf O O Hf Hf O O O O O O O O O Ra Ra O Po Po O O Po O O O Po Po O Po", "tags": "1000110101101101010001000110101111010011010010111001100011011011001000101211222212112122121222211111122121122121211221122221211112122112111222121111111111111111111111", "positions_angstrom": [[9.812, 10.472, 14.219], [0.661, 9.747, 8.358], [6.392, 0.08, 6.093], [7.056, 6.276, 7.983], [1.895, 3.89, 11.648], [6.589, 4.685, 10.038], [3.548, 4.322, 8.605], [10.302, 2.414, 11.642], [1.014, 5.761, 5.735], [1.88, 8.838, 10.442], [5.992, 9.022, 13.149], [2.032, 4.522, 6.034], [6.702, 6.464, 16.604], [6.045, 9.482, 9.984], [0.21, 8.219, 6.24], [8.68, 2.005, 9.63], [8.786, 9.761, 7.083], [3.348, 5.325, 9.855], [6.623, 9.384, 8.507], [3.448, 2.837, 9.252], [7.683, 5.137, 8.914], [6.936, 5.119, 17.539], [4.848, 4.446, 7.636], [6.923, 8.059, 6.158], [3.56, 4.6, 5.382], [10.187, 6.546, 9.697], [7.602, 4.019, 12.377], [0.083, 6.417, 8.146], [0.435, 9.323, 9.896], [8.781, 2.547, 8.107], [7.192, 8.799, 10.877], [2.959, 6.143, 12.338], [3.292, 9.656, 10.412], [3.878, 9.527, 20.623], [0.452, 0.403, 5.98], [-0.012, 4.119, 13.57], [10.4, 6.648, 6.536], [6.131, 1.59, 6.66], [0.884, 6.036, 10.638], [-0.03, 8.049, 14.914], [1.228, 3.154, 5.585], [2.265, 5.349, 11.076], [7.602, 1.926, 7.22], [0.953, 1.858, 6.546], [9.915, 8.091, 10.04], [5.069, 4.354, 6.029], [8.818, 5.745, 9.934], [4.591, 8.715, 10.066], [6.867, 6.604, 12.105], [2.431, 1.623, 7.156], [10.278, 2.245, 7.6], [0.866, 3.085, 12.64], [9.362, 1.326, 10.978], [3.51, 1.493, 8.348], [5.62, 2.829, 5.708], [5.017, 1.381, 7.814], [7.144, 8.179, 12.359], [6.636, 5.09, 11.665], [8.871, 6.285, 6.05], [4.11, 5.335, 13.246], [1.735, 2.071, 13.52], [7.275, 6.494, 6.391], [5.118, 4.704, 12.129], [9.211, 8.995, 14.455], [2.263, 4.556, 7.646], [8.531, 4.134, 7.975], [5.73, 0.506, 10.412], [10.399, 9.663, 6.912], [6.222, 5.468, 5.636], [3.064, 0.186, 9.157], [10.278, 0.054, 10.673], [7.186, 9.444, 6.972], [2.996, 4.173, 20.12], [3.537, 10.51, 24.482], [6.458, 9.425, 19.548], [-0.187, 0.811, 18.989], [8.774, 2.863, 22.481], [7.034, 8.07, 24.437], [7.04, 10.513, 24.485], [5.285, 4.111, 24.065], [5.214, 4.55, 20.437], [7.036, 1.452, 22.96], [2.076, 7.865, 19.158], [8.039, 2.123, 14.299], [3.535, 2.817, 24.432], [-0.162, 4.086, 17.852], [3.54, 6.697, 22.959], [8.787, 0.333, 22.671], [3.565, 10.556, 14.612], [3.534, 5.26, 24.49], [3.995, 2.303, 16.132], [1.78, 2.857, 22.48], [0.04, 5.257, 24.495], [8.782, 8.111, 22.479], [5.289, 0.334, 22.668], [7.028, 1.404, 20.876], [4.836, 8.559, 15.727], [5.64, 5.192, 18.557], [1.772, 5.901, 19.873], [-0.214, 9.593, 20.029], [7.073, 4.185, 20.704], [5.289, 9.362, 24.057], [5.282, 2.86, 22.477], [5.561, 2.245, 17.282], [7.035, 5.262, 24.494], [8.739, 3.216, 20.466], [6.672, 3.814, 16.571], [0.03, 2.815, 24.435], [8.784, 4.112, 24.069], [5.068, 7.95, 20.254], [5.288, 5.581, 22.675], [3.6, 1.607, 20.921], [7.037, 6.7, 22.965], [3.747, 6.451, 20.767], [5.292, 1.783, 13.206], [1.79, 9.359, 24.058], [0.04, 6.694, 22.962], [8.866, 0.875, 15.762], [3.498, 10.174, 11.931], [1.796, 8.106, 22.473], [7.029, 2.819, 24.438], [3.544, 8.068, 24.43], [8.788, 5.585, 22.683], [1.707, 9.152, 20.543], [3.536, 1.448, 22.957], [1.926, 2.487, 20.27], [0.36, 6.872, 20.896], [1.05, 2.52, 18.388], [7.004, 0.898, 16.749], [0.045, 8.065, 24.429], [9.632, 2.892, 16.154], [1.788, 5.579, 22.672], [8.788, 9.364, 24.063], [-0.01, 1.821, 20.871], [8.89, 2.281, 18.736], [0.038, 10.506, 24.488], [3.604, 2.102, 14.222], [5.297, 0.728, 20.195], [6.562, 6.744, 20.8], [1.785, 0.331, 22.669], [0.036, 1.447, 22.962], [1.786, 4.111, 24.065], [8.417, 5.046, 18.151], [5.289, 8.11, 22.473], [10.19, 10.689, 17.12], [5.263, 2.62, 19.202], [2.442, 7.233, 15.799], [8.538, 8.28, 13.151], [4.785, 7.88, 18.151], [3.466, 4.164, 14.11], [4.871, 0.312, 18.019], [2.328, 9.792, 16.98], [8.774, 7.506, 19.604], [1.346, 5.375, 18.044], [0.949, 6.295, 14.799], [6.414, 2.057, 11.608], [-0.124, 4.368, 19.97], [8.147, 9.308, 15.641], [8.659, 3.945, 14.665], [4.789, 6.445, 14.191], [10.188, 5.423, 16.04], [8.07, 0.934, 11.882], [6.244, 9.392, 17.368], [4.56, 6.616, 16.408], [1.83, 0.426, 19.459], [4.011, 8.925, 13.589]]}, "run_times": ["melt and quench of 2 cells with the learned potential PET-MAD, 64 runs (166 atoms): 2,063 to 6,003 s each on 4 vCPUs (AMD EPYC, Intel Xeon).", "r²SCAN relaxation, 128 runs (166 atoms): 557 to 3,109 s each on 16 vCPUs (AMD EPYC, Intel Xeon).", "HSE06 single point, 4 runs (166 atoms): 847 to 1,569 s each on 16 vCPUs (AMD EPYC, Intel Xeon)."]}